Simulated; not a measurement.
{"material": "amorphous Lu₀.₇Sn₀.₃O₁.₆₅ on GaN", "family": "amorphous insulators on GaN and silicon carbide", "design": {"channel": "GaN", "host": "Lu", "guest": "Sn", "share": 0.3, "nitrogen": 0}, "what": "one periodic stack of partly crystallised Lu₀.₇Sn₀.₃O₁.₆₅ and GaN(0001), with two interfaces", "formula": "Ga120Lu28Sn12H18N120O75", "method": "Quenched from the melt with the learned potential PET-MAD, and partly relaxed in r²SCAN with the channel's inner planes held. The barriers use this stack's line-up, HSE06 edges for the channel, and dielectric-dependent PBE0 edges for the vibrating glass. The channel is two mirrored halves, whose backs are capped with hydrogen and face each other across a gap.", "check_against_measurements": {"summary": "Barriers for holes were compared with 18 photoemission values from three groups, mostly of simple oxides on GaN. A change of insulator within one group's values was 0.63 eV off, against 1.03 eV for predicting no change, but among the metal oxides alone it was hardly better than predicting no change. Barriers for electrons failed the same check (1.6 eV off, no better than no change), and oxynitrides, the interface's own dipole and the other properties are unchecked.", "properties": {"barrier for holes": {"bar": "missed, with an error in a change of 0.63 eV, where 0.5 was allowed and predicting no change gives 1.03", "least_change_taken_as_resolved": "0.65 eV"}}, "failed": {"barrier for electrons": "an error in a change of 1.63 eV, against a bar of 0.50 and 1.60 for predicting no change"}}, "known_limit": "Against 12 measured cases on GaN and SiC, ten of this method's conduction edges were within about 0.8 eV, as often high as low. MgO's was about 3 eV too low, and that of an oxide of Al and Ti 1.5 eV too high. So a change in the barrier for electrons between insulators was no better than predicting none.", "caveats": ["By our own rule, a cell is partly crystallised if its cations' strongest Bragg peak is over half a perfect crystal's. Glassy ones have 0.15 to 0.4 of it, and some lie between.", "The hybrid's gaps of these glasses can miss those of real films by about 2 eV either way. Silica's is 9.9 eV against a measured 8.9 (Afanas'ev and Stesmans, 2000), and MgO's barriers on GaN are 2.3 eV for holes and 0.1 for electrons, against a measured 1.2 and 2.8 (Supardan and colleagues, 2019)."], "quench_ps": 13.8, "partly_crystallised": true, "strongest_bragg_peak_of_the_cations": 0.593, "barriers_ev": {"electrons": 0.464, "holes": 0.924}, "r2scan_gap_at_one_k_point_ev": 2.378, "largest_force_left_ev_angstrom": 0.124, "structure_from_learned_potential": {"lattice_angstrom": [[9.567, 5.524, 0.0], [-9.567, 5.524, 0.0], [0.0, 0.0, 44.874]], "sites_fractional": [["Ga", 0.9988, 0.5048, 0.6164], ["Ga", 0.1683, 0.8492, 0.6269], ["Ga", 0.9977, 0.0089, 0.6269], ["Ga", 0.1677, 0.342, 0.6249], ["Ga", 0.3307, 0.6773, 0.6247], ["Ga", 0.3337, 0.1777, 0.6276], ["Ga", 0.4981, 0.5125, 0.6236], ["Ga", 0.6639, 0.8406, 0.6259], ["Ga", 0.503, 0.0096, 0.6264], ["Ga", 0.6642, 0.3367, 0.6253], ["Ga", 0.833, 0.6751, 0.6249], ["Ga", 0.8293, 0.1734, 0.6256], ["N", 0.1623, 0.6779, 0.6108], ["N", 0.3356, 0.0106, 0.6123], ["N", 0.1661, 0.1732, 0.6118], ["N", 0.3296, 0.5097, 0.6099], ["N", 0.4979, 0.8414, 0.6108], ["N", 0.4989, 0.3416, 0.6116], ["N", 0.6681, 0.675, 0.6103], ["N", 0.8336, 0.009, 0.6114], ["N", 0.6656, 0.173, 0.6103], ["N", 0.8308, 0.5051, 0.6109], ["N", 0.0011, 0.8436, 0.6115], ["N", 0.9982, 0.3374, 0.6099], ["Ga", 0.1685, 0.6703, 0.5665], ["Ga", 0.3342, 0.0019, 0.5683], ["Ga", 0.1667, 0.1667, 0.5681], ["Ga", 0.3328, 0.501, 0.567], ["Ga", 0.5006, 0.8349, 0.5676], ["Ga", 0.499, 0.3336, 0.5678], ["Ga", 0.6668, 0.6681, 0.5672], ["Ga", 0.8336, 0.0007, 0.5679], ["Ga", 0.6663, 0.1668, 0.5673], ["Ga", 0.8306, 0.5003, 0.5665], ["Ga", 0.0007, 0.8352, 0.5679], ["Ga", 0.9997, 0.3314, 0.5663], ["N", 0.0, 0.5, 0.5531], ["N", 0.1667, 0.8333, 0.5531], ["N", 0.0, 0.0, 0.5531], ["N", 0.1667, 0.3333, 0.5531], ["N", 0.3333, 0.6667, 0.5531], ["N", 0.3333, 0.1667, 0.5531], ["N", 0.5, 0.5, 0.5531], ["N", 0.6667, 0.8333, 0.5531], ["N", 0.5, 0.0, 0.5531], ["N", 0.6667, 0.3333, 0.5531], ["N", 0.8333, 0.6667, 0.5531], ["N", 0.8333, 0.1667, 0.5531], ["Ga", 0.0, 0.5, 0.5095], ["Ga", 0.1667, 0.8333, 0.5095], ["Ga", 0.0, 0.0, 0.5095], ["Ga", 0.1667, 0.3333, 0.5095], ["Ga", 0.3333, 0.6667, 0.5095], ["Ga", 0.3333, 0.1667, 0.5095], ["Ga", 0.5, 0.5, 0.5095], ["Ga", 0.6667, 0.8333, 0.5095], ["Ga", 0.5, 0.0, 0.5095], ["Ga", 0.6667, 0.3333, 0.5095], ["Ga", 0.8333, 0.6667, 0.5095], ["Ga", 0.8333, 0.1667, 0.5095], ["N", 0.1667, 0.6667, 0.4952], ["N", 0.3333, 1.0, 0.4952], ["N", 0.1667, 0.1667, 0.4952], ["N", 0.3333, 0.5, 0.4952], ["N", 0.5, 0.8333, 0.4952], ["N", 0.5, 0.3333, 0.4952], ["N", 0.6667, 0.6667, 0.4952], ["N", 0.8333, 1.0, 0.4952], ["N", 0.6667, 0.1667, 0.4952], ["N", 0.8333, 0.5, 0.4952], ["N", 0.0, 0.8333, 0.4952], ["N", 1.0, 0.3333, 0.4952], ["Ga", 0.1667, 0.6667, 0.4516], ["Ga", 0.3333, 1.0, 0.4516], ["Ga", 0.1667, 0.1667, 0.4516], ["Ga", 0.3333, 0.5, 0.4516], ["Ga", 0.5, 0.8333, 0.4516], ["Ga", 0.5, 0.3333, 0.4516], ["Ga", 0.6667, 0.6667, 0.4516], ["Ga", 0.8333, 1.0, 0.4516], ["Ga", 0.6667, 0.1667, 0.4516], ["Ga", 0.8333, 0.5, 0.4516], ["Ga", 0.0, 0.8333, 0.4516], ["Ga", 1.0, 0.3333, 0.4516], ["N", 0.0, 0.5, 0.4374], ["N", 0.1667, 0.8333, 0.4374], ["N", 0.0, 0.0, 0.4374], ["N", 0.1667, 0.3333, 0.4374], ["N", 0.3333, 0.6667, 0.4374], ["N", 0.3333, 0.1667, 0.4374], ["N", 0.5, 0.5, 0.4374], ["N", 0.6667, 0.8333, 0.4374], ["N", 0.5, 0.0, 0.4374], ["N", 0.6667, 0.3333, 0.4374], ["N", 0.8333, 0.6667, 0.4374], ["N", 0.8333, 0.1667, 0.4374], ["Ga", 0.0, 0.5, 0.3937], ["Ga", 0.1667, 0.8333, 0.3937], ["Ga", 0.0, 0.0, 0.3937], ["Ga", 0.1667, 0.3333, 0.3937], ["Ga", 0.3333, 0.6667, 0.3937], ["Ga", 0.3333, 0.1667, 0.3937], ["Ga", 0.5, 0.5, 0.3937], ["Ga", 0.6667, 0.8333, 0.3937], ["Ga", 0.5, 0.0, 0.3937], ["Ga", 0.6667, 0.3333, 0.3937], ["Ga", 0.8333, 0.6667, 0.3937], ["Ga", 0.8333, 0.1667, 0.3937], ["N", 0.1667, 0.6667, 0.3795], ["N", 0.3333, 1.0, 0.3795], ["N", 0.1667, 0.1667, 0.3795], ["N", 0.3333, 0.5, 0.3795], ["N", 0.5, 0.8333, 0.3795], ["N", 0.5, 0.3333, 0.3795], ["N", 0.6667, 0.6667, 0.3795], ["N", 0.8333, 1.0, 0.3795], ["N", 0.6667, 0.1667, 0.3795], ["N", 0.8333, 0.5, 0.3795], ["N", 0.0, 0.8333, 0.3795], ["N", 1.0, 0.3333, 0.3795], ["H", 0.3333, 1.0, 0.3568], ["H", 0.1667, 0.1667, 0.3568], ["H", 0.3333, 0.5, 0.3568], ["H", 0.5, 0.8333, 0.3568], ["H", 0.6667, 0.6667, 0.3568], ["H", 0.6667, 0.1667, 0.3568], ["H", 0.8333, 0.5, 0.3568], ["H", 0.0, 0.8333, 0.3568], ["H", 1.0, 0.3333, 0.3568], ["Ga", 0.9989, 0.4915, 0.9989], ["Ga", 0.1646, 0.8258, 0.9988], ["Ga", 0.9944, 0.9895, 0.9977], ["Ga", 0.1641, 0.3254, 0.0021], ["Ga", 0.3296, 0.6582, 0.0014], ["Ga", 0.3333, 0.1613, 0.9985], ["Ga", 0.5005, 0.4991, 0.0027], ["Ga", 0.6656, 0.8305, 0.0024], ["Ga", 0.496, 0.9883, 0.0012], ["Ga", 0.6616, 0.3215, 0.0016], ["Ga", 0.8306, 0.6547, 0.9996], ["Ga", 0.8351, 0.1624, 0.999], ["N", 0.162, 0.6597, 0.0141], ["N", 0.3306, 0.9947, 0.0136], ["N", 0.1639, 0.1552, 0.0131], ["N", 0.3305, 0.4929, 0.0156], ["N", 0.4966, 0.8252, 0.0156], ["N", 0.4971, 0.3281, 0.0144], ["N", 0.6696, 0.6647, 0.0148], ["N", 0.8342, 0.9971, 0.0141], ["N", 0.6651, 0.1552, 0.0142], ["N", 0.8308, 0.4886, 0.0144], ["N", 0.9979, 0.8256, 0.0131], ["N", 0.9981, 0.3273, 0.0147], ["Ga", 0.1656, 0.6658, 0.0576], ["Ga", 0.3326, 0.9994, 0.0574], ["Ga", 0.1663, 0.1642, 0.0573], ["Ga", 0.3328, 0.4994, 0.0586], ["Ga", 0.4995, 0.8325, 0.0586], ["Ga", 0.4993, 0.3321, 0.058], ["Ga", 0.6679, 0.6667, 0.0583], ["Ga", 0.8345, 0.0006, 0.0577], ["Ga", 0.6671, 0.1649, 0.0578], ["Ga", 0.8337, 0.4988, 0.0577], ["Ga", 0.0, 0.8327, 0.057], ["Ga", 0.9994, 0.3329, 0.0579], ["N", 0.0, 0.5, 0.0721], ["N", 0.1667, 0.8333, 0.0721], ["N", 0.0, 0.0, 0.0721], ["N", 0.1667, 0.3333, 0.0721], ["N", 0.3333, 0.6667, 0.0721], ["N", 0.3333, 0.1667, 0.0721], ["N", 0.5, 0.5, 0.0721], ["N", 0.6667, 0.8333, 0.0721], ["N", 0.5, 0.0, 0.0721], ["N", 0.6667, 0.3333, 0.0721], ["N", 0.8333, 0.6667, 0.0721], ["N", 0.8333, 0.1667, 0.0721], ["Ga", 0.0, 0.5, 0.1158], ["Ga", 0.1667, 0.8333, 0.1158], ["Ga", 0.0, 0.0, 0.1158], ["Ga", 0.1667, 0.3333, 0.1158], ["Ga", 0.3333, 0.6667, 0.1158], ["Ga", 0.3333, 0.1667, 0.1158], ["Ga", 0.5, 0.5, 0.1158], ["Ga", 0.6667, 0.8333, 0.1158], ["Ga", 0.5, 0.0, 0.1158], ["Ga", 0.6667, 0.3333, 0.1158], ["Ga", 0.8333, 0.6667, 0.1158], ["Ga", 0.8333, 0.1667, 0.1158], ["N", 0.1667, 0.6667, 0.13], ["N", 0.3333, 1.0, 0.13], ["N", 0.1667, 0.1667, 0.13], ["N", 0.3333, 0.5, 0.13], ["N", 0.5, 0.8333, 0.13], ["N", 0.5, 0.3333, 0.13], ["N", 0.6667, 0.6667, 0.13], ["N", 0.8333, 1.0, 0.13], ["N", 0.6667, 0.1667, 0.13], ["N", 0.8333, 0.5, 0.13], ["N", 0.0, 0.8333, 0.13], ["N", 1.0, 0.3333, 0.13], ["Ga", 0.1667, 0.6667, 0.1736], ["Ga", 0.3333, 1.0, 0.1736], ["Ga", 0.1667, 0.1667, 0.1736], ["Ga", 0.3333, 0.5, 0.1736], ["Ga", 0.5, 0.8333, 0.1736], ["Ga", 0.5, 0.3333, 0.1736], ["Ga", 0.6667, 0.6667, 0.1736], ["Ga", 0.8333, 1.0, 0.1736], ["Ga", 0.6667, 0.1667, 0.1736], ["Ga", 0.8333, 0.5, 0.1736], ["Ga", 0.0, 0.8333, 0.1736], ["Ga", 1.0, 0.3333, 0.1736], ["N", 0.0, 0.5, 0.1879], ["N", 0.1667, 0.8333, 0.1879], ["N", 0.0, 0.0, 0.1879], ["N", 0.1667, 0.3333, 0.1879], ["N", 0.3333, 0.6667, 0.1879], ["N", 0.3333, 0.1667, 0.1879], ["N", 0.5, 0.5, 0.1879], ["N", 0.6667, 0.8333, 0.1879], ["N", 0.5, 0.0, 0.1879], ["N", 0.6667, 0.3333, 0.1879], ["N", 0.8333, 0.6667, 0.1879], ["N", 0.8333, 0.1667, 0.1879], ["Ga", 0.0, 0.5, 0.2315], ["Ga", 0.1667, 0.8333, 0.2315], ["Ga", 0.0, 0.0, 0.2315], ["Ga", 0.1667, 0.3333, 0.2315], ["Ga", 0.3333, 0.6667, 0.2315], ["Ga", 0.3333, 0.1667, 0.2315], ["Ga", 0.5, 0.5, 0.2315], ["Ga", 0.6667, 0.8333, 0.2315], ["Ga", 0.5, 0.0, 0.2315], ["Ga", 0.6667, 0.3333, 0.2315], ["Ga", 0.8333, 0.6667, 0.2315], ["Ga", 0.8333, 0.1667, 0.2315], ["N", 0.1667, 0.6667, 0.2458], ["N", 0.3333, 1.0, 0.2458], ["N", 0.1667, 0.1667, 0.2458], ["N", 0.3333, 0.5, 0.2458], ["N", 0.5, 0.8333, 0.2458], ["N", 0.5, 0.3333, 0.2458], ["N", 0.6667, 0.6667, 0.2458], ["N", 0.8333, 1.0, 0.2458], ["N", 0.6667, 0.1667, 0.2458], ["N", 0.8333, 0.5, 0.2458], ["N", 0.0, 0.8333, 0.2458], ["N", 1.0, 0.3333, 0.2458], ["H", 0.3333, 1.0, 0.2685], ["H", 0.1667, 0.1667, 0.2685], ["H", 0.3333, 0.5, 0.2685], ["H", 0.5, 0.8333, 0.2685], ["H", 0.6667, 0.6667, 0.2685], ["H", 0.6667, 0.1667, 0.2685], ["H", 0.8333, 0.5, 0.2685], ["H", 0.0, 0.8333, 0.2685], ["H", 1.0, 0.3333, 0.2685], ["O", 0.82, 0.5255, 0.8409], ["O", 0.8098, 0.0029, 0.7866], ["Lu", 0.3794, 0.8565, 0.6975], ["O", 0.9267, 0.5173, 0.721], ["Sn", 0.817, 0.9868, 0.9324], ["O", 0.4027, 0.4411, 0.723], ["O", 0.6894, 0.0167, 0.904], ["Lu", 0.9595, 0.9958, 0.7566], ["O", 0.2, 0.7133, 0.7801], ["O", 0.2871, 0.0672, 0.8506], ["Sn", 0.5615, 0.6772, 0.9338], ["O", 0.1836, 0.7358, 0.7231], ["O", 0.7547, 0.7906, 0.9114], ["O", 0.5325, 0.8498, 0.7869], ["Lu", 0.3506, 0.4855, 0.8683], ["O", 0.3573, 0.2687, 0.7774], ["O", 0.2883, 0.3403, 0.8307], ["O", 0.8124, 0.1793, 0.7249], ["O", 0.3724, 0.8545, 0.8459], ["Lu", 0.2315, 0.3502, 0.7555], ["Lu", 0.1936, 0.8794, 0.7577], ["O", 0.3071, 0.2474, 0.8931], ["O", 0.1895, 0.5205, 0.8454], ["O", 0.6461, 0.2853, 0.9611], ["Lu", 0.3121, 0.652, 0.8082], ["O", 0.3897, 0.5467, 0.7798], ["Lu", 0.5299, 0.8579, 0.8738], ["O", 0.6576, 0.8449, 0.961], ["O", 0.6843, 0.6113, 0.7185], ["Lu", 0.0134, 0.7003, 0.6937], ["O", 0.3875, 0.966, 0.9047], ["Sn", 0.0792, 0.5505, 0.7514], ["O", 0.9094, 0.3604, 0.9018], ["O", 0.5441, 0.4519, 0.8503], ["Lu", 0.5094, 0.0132, 0.8139], ["O", 0.9873, 0.4609, 0.9575], ["Lu", 0.476, 0.2528, 0.8666], ["O", 0.436, 0.7239, 0.9097], ["O", 0.3023, 0.6908, 0.6644], ["Lu", 0.0735, 0.3046, 0.8209], ["O", 0.4824, 0.5247, 0.6637], ["O", 0.517, 0.5253, 0.9036], ["O", 0.0847, 0.1789, 0.7833], ["Lu", 0.4952, 0.4582, 0.8037], ["O", 0.9557, 0.9477, 0.9568], ["Lu", 0.7716, 0.3586, 0.8091], ["O", 0.6242, 0.3871, 0.7823], ["O", 0.9117, 0.5477, 0.7799], ["Sn", 0.1153, 0.1042, 0.8805], ["O", 0.8702, 0.6021, 0.8999], ["Sn", 0.0322, 0.3295, 0.9319], ["Sn", 0.6837, 0.0211, 0.7543], ["Lu", 0.8052, 0.441, 0.9328], ["O", 0.8081, 0.7877, 0.8399], ["O", 0.5369, 0.0244, 0.7275], ["O", 0.8314, 0.207, 0.6661], ["Sn", 0.1686, 0.0451, 0.694], ["O", 0.4675, 0.9645, 0.9596], ["O", 0.9049, 0.3237, 0.84], ["Lu", 0.3213, 0.5368, 0.6903], ["O", 0.1608, 0.812, 0.957], ["O", 0.1623, 0.3115, 0.9614], ["Lu", 0.9216, 0.7118, 0.8123], ["O", 0.1004, 0.1521, 0.7225], ["O", 0.8603, 0.1625, 0.9571], ["O", 0.0489, 0.9061, 0.7854], ["O", 0.136, 0.4367, 0.7229], ["O", 0.6817, 0.6758, 0.7874], ["Lu", 0.4799, 0.1856, 0.7572], ["Lu", 0.9758, 0.7847, 0.9312], ["O", 0.6192, 0.3082, 0.7217], ["Sn", 0.6868, 0.8364, 0.8141], ["O", 0.997, 0.0174, 0.6692], ["O", 0.3326, 0.6538, 0.961], ["O", 0.3018, 0.0487, 0.7255], ["O", 0.9862, 0.1366, 0.9078], ["O", 0.6554, 0.1576, 0.7808], ["Lu", 0.7575, 0.1872, 0.8726], ["O", 0.0933, 0.926, 0.8947], ["Lu", 0.0079, 0.5401, 0.8664], ["O", 0.6673, 0.8498, 0.6655], ["Lu", 0.7907, 0.812, 0.6921], ["O", 0.6763, 0.9898, 0.8408], ["O", 0.1664, 0.7094, 0.8993], ["Lu", 0.0002, 0.2444, 0.6966], ["O", 0.3481, 0.0222, 0.7886], ["Sn", 0.3066, 0.7815, 0.9339], ["O", 0.3552, 0.1771, 0.9557], ["O", 0.3296, 0.1977, 0.6694], ["Lu", 0.5503, 0.6656, 0.7458], ["Lu", 0.3384, 0.3544, 0.9346], ["O", 0.8291, 0.6196, 0.9596], ["O", 0.2085, 0.4182, 0.907], ["Lu", 0.21, 0.1142, 0.8084], ["Sn", 0.4934, 0.1289, 0.9361], ["O", 0.5011, 0.5153, 0.9618], ["O", 0.609, 0.2016, 0.8413], ["O", 0.6103, 0.2576, 0.9027], ["O", 0.0437, 0.1077, 0.8418], ["Sn", 0.2269, 0.8779, 0.8703], ["O", 0.435, 0.7195, 0.718], ["O", 0.7434, 0.8884, 0.734], ["O", 0.505, 0.6896, 0.8422], ["O", 0.6573, 0.3331, 0.6661], ["Lu", 0.7223, 0.6227, 0.8722], ["Lu", 0.7541, 0.5018, 0.7452], ["O", 0.8521, 0.684, 0.6655], ["O", 0.1096, 0.437, 0.783], ["O", 0.0072, 0.8629, 0.7196], ["O", 0.1563, 0.3599, 0.6649], ["Sn", 0.6696, 0.1851, 0.6934], ["Lu", 0.5181, 0.3926, 0.6906], ["O", 0.0785, 0.7428, 0.8432], ["O", 0.5168, 0.0295, 0.6677], ["O", 0.1795, 0.8783, 0.669]]}, "structure_after_r2scan": {"lattice_angstrom": [[9.567, 5.524, 0.0], [-9.567, 5.524, 0.0], [0.0, 0.0, 44.874]], "sites_fractional": [["Ga", 0.001, 0.5041, 0.617], ["Ga", 0.1714, 0.8487, 0.6268], ["Ga", 0.0005, 0.0082, 0.6271], ["Ga", 0.17, 0.3418, 0.6249], ["Ga", 0.3336, 0.6766, 0.6248], ["Ga", 0.3361, 0.1769, 0.6276], ["Ga", 0.5011, 0.5114, 0.6237], ["Ga", 0.6669, 0.8399, 0.626], ["Ga", 0.5058, 0.0093, 0.6266], ["Ga", 0.6669, 0.3357, 0.6253], ["Ga", 0.8364, 0.6752, 0.6249], ["Ga", 0.8323, 0.173, 0.6257], ["N", 0.1648, 0.6772, 0.6109], ["N", 0.3385, 0.0107, 0.6122], ["N", 0.1686, 0.1729, 0.6119], ["N", 0.3326, 0.5094, 0.6099], ["N", 0.5008, 0.8414, 0.6109], ["N", 0.5013, 0.3405, 0.6115], ["N", 0.6709, 0.6745, 0.6103], ["N", 0.8365, 0.0087, 0.6115], ["N", 0.6685, 0.1724, 0.6102], ["N", 0.833, 0.5047, 0.6109], ["N", 0.0042, 0.8438, 0.6114], ["N", 0.0005, 0.337, 0.6099], ["Ga", 0.1686, 0.6703, 0.5668], ["Ga", 0.3348, 0.0021, 0.5684], ["Ga", 0.1669, 0.1667, 0.5683], ["Ga", 0.3331, 0.5011, 0.5672], ["Ga", 0.501, 0.8351, 0.5678], ["Ga", 0.4993, 0.3335, 0.568], ["Ga", 0.6672, 0.6681, 0.5674], ["Ga", 0.8341, 0.0008, 0.5682], ["Ga", 0.6666, 0.1666, 0.5674], ["Ga", 0.8309, 0.5004, 0.5667], ["Ga", 0.0011, 0.8355, 0.568], ["Ga", 0.9998, 0.3313, 0.5665], ["N", 0.0, 0.5, 0.5531], ["N", 0.1667, 0.8333, 0.5531], ["N", 0.0, 0.0, 0.5531], ["N", 0.1667, 0.3333, 0.5531], ["N", 0.3333, 0.6667, 0.5531], ["N", 0.3333, 0.1667, 0.5531], ["N", 0.5, 0.5, 0.5531], ["N", 0.6667, 0.8333, 0.5531], ["N", 0.5, 0.0, 0.5531], ["N", 0.6667, 0.3333, 0.5531], ["N", 0.8333, 0.6667, 0.5531], ["N", 0.8333, 0.1667, 0.5531], ["Ga", 0.0, 0.5, 0.5095], ["Ga", 0.1667, 0.8333, 0.5095], ["Ga", 0.0, 0.0, 0.5095], ["Ga", 0.1667, 0.3333, 0.5095], ["Ga", 0.3333, 0.6667, 0.5095], ["Ga", 0.3333, 0.1667, 0.5095], ["Ga", 0.5, 0.5, 0.5095], ["Ga", 0.6667, 0.8333, 0.5095], ["Ga", 0.5, 0.0, 0.5095], ["Ga", 0.6667, 0.3333, 0.5095], ["Ga", 0.8333, 0.6667, 0.5095], ["Ga", 0.8333, 0.1667, 0.5095], ["N", 0.1667, 0.6667, 0.4952], ["N", 0.3333, 1.0, 0.4952], ["N", 0.1667, 0.1667, 0.4952], ["N", 0.3333, 0.5, 0.4952], ["N", 0.5, 0.8333, 0.4952], ["N", 0.5, 0.3333, 0.4952], ["N", 0.6667, 0.6667, 0.4952], ["N", 0.8333, 1.0, 0.4952], ["N", 0.6667, 0.1667, 0.4952], ["N", 0.8333, 0.5, 0.4952], ["N", 0.0, 0.8333, 0.4952], ["N", 1.0, 0.3333, 0.4952], ["Ga", 0.1667, 0.6667, 0.4516], ["Ga", 0.3333, 1.0, 0.4516], ["Ga", 0.1667, 0.1667, 0.4516], ["Ga", 0.3333, 0.5, 0.4516], ["Ga", 0.5, 0.8333, 0.4516], ["Ga", 0.5, 0.3333, 0.4516], ["Ga", 0.6667, 0.6667, 0.4516], ["Ga", 0.8333, 1.0, 0.4516], ["Ga", 0.6667, 0.1667, 0.4516], ["Ga", 0.8333, 0.5, 0.4516], ["Ga", 0.0, 0.8333, 0.4516], ["Ga", 1.0, 0.3333, 0.4516], ["N", 0.0, 0.5, 0.4374], ["N", 0.1667, 0.8333, 0.4374], ["N", 0.0, 0.0, 0.4374], ["N", 0.1667, 0.3333, 0.4374], ["N", 0.3333, 0.6667, 0.4374], ["N", 0.3333, 0.1667, 0.4374], ["N", 0.5, 0.5, 0.4374], ["N", 0.6667, 0.8333, 0.4374], ["N", 0.5, 0.0, 0.4374], ["N", 0.6667, 0.3333, 0.4374], ["N", 0.8333, 0.6667, 0.4374], ["N", 0.8333, 0.1667, 0.4374], ["Ga", 0.0, 0.5, 0.3937], ["Ga", 0.1667, 0.8333, 0.3937], ["Ga", 0.0, 0.0, 0.3937], ["Ga", 0.1667, 0.3333, 0.3937], ["Ga", 0.3333, 0.6667, 0.3937], ["Ga", 0.3333, 0.1667, 0.3937], ["Ga", 0.5, 0.5, 0.3937], ["Ga", 0.6667, 0.8333, 0.3937], ["Ga", 0.5, 0.0, 0.3937], ["Ga", 0.6667, 0.3333, 0.3937], ["Ga", 0.8333, 0.6667, 0.3937], ["Ga", 0.8333, 0.1667, 0.3937], ["N", 0.1667, 0.6667, 0.3795], ["N", 0.3333, 1.0, 0.3795], ["N", 0.1667, 0.1667, 0.3795], ["N", 0.3333, 0.5, 0.3795], ["N", 0.5, 0.8333, 0.3795], ["N", 0.5, 0.3333, 0.3795], ["N", 0.6667, 0.6667, 0.3795], ["N", 0.8333, 1.0, 0.3795], ["N", 0.6667, 0.1667, 0.3795], ["N", 0.8333, 0.5, 0.3795], ["N", 0.0, 0.8333, 0.3795], ["N", 1.0, 0.3333, 0.3795], ["H", 0.3333, 1.0, 0.3568], ["H", 0.1667, 0.1667, 0.3568], ["H", 0.3333, 0.5, 0.3568], ["H", 0.5, 0.8333, 0.3568], ["H", 0.6667, 0.6667, 0.3568], ["H", 0.6667, 0.1667, 0.3568], ["H", 0.8333, 0.5, 0.3568], ["H", 0.0, 0.8333, 0.3568], ["H", 1.0, 0.3333, 0.3568], ["Ga", 0.9997, 0.4907, 0.9988], ["Ga", 0.1657, 0.8255, 0.9987], ["Ga", 0.9947, 0.9884, 0.9974], ["Ga", 0.1649, 0.3248, 0.0019], ["Ga", 0.3293, 0.6575, 0.0014], ["Ga", 0.334, 0.1604, 0.9986], ["Ga", 0.5009, 0.4985, 0.0027], ["Ga", 0.6661, 0.8295, 0.0023], ["Ga", 0.4975, 0.988, 0.0012], ["Ga", 0.6625, 0.3215, 0.0017], ["Ga", 0.8314, 0.6538, 0.9992], ["Ga", 0.8362, 0.1619, 0.9989], ["N", 0.1621, 0.6592, 0.0142], ["N", 0.3319, 0.9942, 0.0137], ["N", 0.1645, 0.1543, 0.0131], ["N", 0.3309, 0.4924, 0.0157], ["N", 0.4973, 0.8244, 0.0156], ["N", 0.4977, 0.3277, 0.0145], ["N", 0.6704, 0.664, 0.0148], ["N", 0.8349, 0.9962, 0.0141], ["N", 0.6664, 0.1551, 0.0143], ["N", 0.8318, 0.4882, 0.0144], ["N", 0.9986, 0.8249, 0.0131], ["N", 0.9991, 0.3265, 0.0147], ["Ga", 0.1654, 0.6657, 0.0576], ["Ga", 0.3325, 0.9993, 0.0574], ["Ga", 0.1662, 0.1641, 0.0571], ["Ga", 0.3328, 0.4993, 0.0585], ["Ga", 0.4995, 0.8324, 0.0585], ["Ga", 0.4993, 0.3322, 0.058], ["Ga", 0.668, 0.6668, 0.0582], ["Ga", 0.8345, 0.0005, 0.0576], ["Ga", 0.6672, 0.1648, 0.0578], ["Ga", 0.8338, 0.4989, 0.0576], ["Ga", 1.0, 0.8326, 0.0569], ["Ga", 0.9994, 0.3329, 0.0578], ["N", 0.0, 0.5, 0.0721], ["N", 0.1667, 0.8333, 0.0721], ["N", 0.0, 0.0, 0.0721], ["N", 0.1667, 0.3333, 0.0721], ["N", 0.3333, 0.6667, 0.0721], ["N", 0.3333, 0.1667, 0.0721], ["N", 0.5, 0.5, 0.0721], ["N", 0.6667, 0.8333, 0.0721], ["N", 0.5, 0.0, 0.0721], ["N", 0.6667, 0.3333, 0.0721], ["N", 0.8333, 0.6667, 0.0721], ["N", 0.8333, 0.1667, 0.0721], ["Ga", 0.0, 0.5, 0.1158], ["Ga", 0.1667, 0.8333, 0.1158], ["Ga", 0.0, 0.0, 0.1158], ["Ga", 0.1667, 0.3333, 0.1158], ["Ga", 0.3333, 0.6667, 0.1158], ["Ga", 0.3333, 0.1667, 0.1158], ["Ga", 0.5, 0.5, 0.1158], ["Ga", 0.6667, 0.8333, 0.1158], ["Ga", 0.5, 0.0, 0.1158], ["Ga", 0.6667, 0.3333, 0.1158], ["Ga", 0.8333, 0.6667, 0.1158], ["Ga", 0.8333, 0.1667, 0.1158], ["N", 0.1667, 0.6667, 0.13], ["N", 0.3333, 1.0, 0.13], ["N", 0.1667, 0.1667, 0.13], ["N", 0.3333, 0.5, 0.13], ["N", 0.5, 0.8333, 0.13], ["N", 0.5, 0.3333, 0.13], ["N", 0.6667, 0.6667, 0.13], ["N", 0.8333, 1.0, 0.13], ["N", 0.6667, 0.1667, 0.13], ["N", 0.8333, 0.5, 0.13], ["N", 0.0, 0.8333, 0.13], ["N", 1.0, 0.3333, 0.13], ["Ga", 0.1667, 0.6667, 0.1736], ["Ga", 0.3333, 1.0, 0.1736], ["Ga", 0.1667, 0.1667, 0.1736], ["Ga", 0.3333, 0.5, 0.1736], ["Ga", 0.5, 0.8333, 0.1736], ["Ga", 0.5, 0.3333, 0.1736], ["Ga", 0.6667, 0.6667, 0.1736], ["Ga", 0.8333, 1.0, 0.1736], ["Ga", 0.6667, 0.1667, 0.1736], ["Ga", 0.8333, 0.5, 0.1736], ["Ga", 0.0, 0.8333, 0.1736], ["Ga", 1.0, 0.3333, 0.1736], ["N", 0.0, 0.5, 0.1879], ["N", 0.1667, 0.8333, 0.1879], ["N", 0.0, 0.0, 0.1879], ["N", 0.1667, 0.3333, 0.1879], ["N", 0.3333, 0.6667, 0.1879], ["N", 0.3333, 0.1667, 0.1879], ["N", 0.5, 0.5, 0.1879], ["N", 0.6667, 0.8333, 0.1879], ["N", 0.5, 0.0, 0.1879], ["N", 0.6667, 0.3333, 0.1879], ["N", 0.8333, 0.6667, 0.1879], ["N", 0.8333, 0.1667, 0.1879], ["Ga", 0.0, 0.5, 0.2315], ["Ga", 0.1667, 0.8333, 0.2315], ["Ga", 0.0, 0.0, 0.2315], ["Ga", 0.1667, 0.3333, 0.2315], ["Ga", 0.3333, 0.6667, 0.2315], ["Ga", 0.3333, 0.1667, 0.2315], ["Ga", 0.5, 0.5, 0.2315], ["Ga", 0.6667, 0.8333, 0.2315], ["Ga", 0.5, 0.0, 0.2315], ["Ga", 0.6667, 0.3333, 0.2315], ["Ga", 0.8333, 0.6667, 0.2315], ["Ga", 0.8333, 0.1667, 0.2315], ["N", 0.1667, 0.6667, 0.2458], ["N", 0.3333, 1.0, 0.2458], ["N", 0.1667, 0.1667, 0.2458], ["N", 0.3333, 0.5, 0.2458], ["N", 0.5, 0.8333, 0.2458], ["N", 0.5, 0.3333, 0.2458], ["N", 0.6667, 0.6667, 0.2458], ["N", 0.8333, 1.0, 0.2458], ["N", 0.6667, 0.1667, 0.2458], ["N", 0.8333, 0.5, 0.2458], ["N", 0.0, 0.8333, 0.2458], ["N", 1.0, 0.3333, 0.2458], ["H", 0.3333, 1.0, 0.2685], ["H", 0.1667, 0.1667, 0.2685], ["H", 0.3333, 0.5, 0.2685], ["H", 0.5, 0.8333, 0.2685], ["H", 0.6667, 0.6667, 0.2685], ["H", 0.6667, 0.1667, 0.2685], ["H", 0.8333, 0.5, 0.2685], ["H", 0.0, 0.8333, 0.2685], ["H", 1.0, 0.3333, 0.2685], ["O", 0.8287, 0.5247, 0.8409], ["O", 0.8171, 0.0011, 0.7868], ["Lu", 0.3873, 0.8547, 0.6981], ["O", 0.9344, 0.5145, 0.7207], ["Sn", 0.8186, 0.9845, 0.9325], ["O", 0.4101, 0.4399, 0.723], ["O", 0.691, 0.0129, 0.9045], ["Lu", 0.9676, 0.9939, 0.757], ["O", 0.2112, 0.7121, 0.7797], ["O", 0.3006, 0.0652, 0.8497], ["Sn", 0.5665, 0.675, 0.9338], ["O", 0.1906, 0.733, 0.723], ["O", 0.7573, 0.789, 0.9112], ["O", 0.5385, 0.8463, 0.7882], ["Lu", 0.3555, 0.4811, 0.8679], ["O", 0.3657, 0.2664, 0.7776], ["O", 0.2962, 0.339, 0.8304], ["O", 0.8201, 0.1783, 0.7247], ["O", 0.3798, 0.8517, 0.8468], ["Lu", 0.24, 0.3483, 0.7558], ["Lu", 0.2012, 0.8773, 0.758], ["O", 0.313, 0.2421, 0.8934], ["O", 0.197, 0.5198, 0.8456], ["O", 0.6476, 0.2859, 0.9613], ["Lu", 0.3213, 0.6503, 0.808], ["O", 0.3994, 0.5444, 0.7798], ["Lu", 0.5371, 0.8505, 0.8739], ["O", 0.6596, 0.8419, 0.961], ["O", 0.6921, 0.6098, 0.7181], ["Lu", 0.0213, 0.6994, 0.6935], ["O", 0.3904, 0.9679, 0.9053], ["Sn", 0.0873, 0.5492, 0.7514], ["O", 0.9141, 0.3597, 0.902], ["O", 0.5515, 0.4466, 0.8505], ["Lu", 0.5151, 0.0109, 0.8146], ["O", 0.9879, 0.4581, 0.9576], ["Lu", 0.4837, 0.2487, 0.8672], ["O", 0.4395, 0.7225, 0.9107], ["O", 0.3089, 0.6897, 0.6645], ["Lu", 0.0822, 0.3039, 0.8211], ["O", 0.486, 0.5192, 0.6637], ["O", 0.5205, 0.523, 0.9037], ["O", 0.0918, 0.1764, 0.7835], ["Lu", 0.505, 0.4568, 0.8041], ["O", 0.9588, 0.9471, 0.9566], ["Lu", 0.78, 0.3572, 0.8093], ["O", 0.6334, 0.3861, 0.7822], ["O", 0.9211, 0.5471, 0.7798], ["Sn", 0.1178, 0.1052, 0.8817], ["O", 0.8763, 0.6014, 0.8998], ["Sn", 0.0354, 0.3281, 0.932], ["Sn", 0.6929, 0.0209, 0.7545], ["Lu", 0.8079, 0.4395, 0.9326], ["O", 0.8155, 0.7864, 0.8404], ["O", 0.5468, 0.0229, 0.7274], ["O", 0.8381, 0.2062, 0.6661], ["Sn", 0.1757, 0.0426, 0.6942], ["O", 0.4717, 0.965, 0.9598], ["O", 0.9133, 0.3221, 0.8403], ["Lu", 0.3275, 0.5345, 0.6904], ["O", 0.1635, 0.813, 0.9571], ["O", 0.1656, 0.3108, 0.9614], ["Lu", 0.9278, 0.7103, 0.8124], ["O", 0.1092, 0.1502, 0.7226], ["O", 0.8634, 0.1604, 0.9572], ["O", 0.0567, 0.904, 0.7857], ["O", 0.143, 0.4344, 0.723], ["O", 0.6923, 0.6757, 0.7878], ["Lu", 0.4886, 0.1835, 0.7575], ["Lu", 0.9805, 0.7843, 0.9307], ["O", 0.6277, 0.3063, 0.7217], ["Sn", 0.6954, 0.8355, 0.8144], ["O", 0.0028, 0.0155, 0.6693], ["O", 0.3274, 0.6519, 0.9612], ["O", 0.3107, 0.0448, 0.725], ["O", 0.9849, 0.1342, 0.9077], ["O", 0.6619, 0.155, 0.7811], ["Lu", 0.7648, 0.1832, 0.8727], ["O", 0.0984, 0.9262, 0.8942], ["Lu", 0.0145, 0.5391, 0.8664], ["O", 0.6737, 0.8462, 0.6655], ["Lu", 0.7989, 0.8123, 0.6923], ["O", 0.6846, 0.9875, 0.8415], ["O", 0.1707, 0.7102, 0.8997], ["Lu", 0.0076, 0.2417, 0.6969], ["O", 0.3566, 0.0188, 0.7885], ["Sn", 0.3111, 0.7836, 0.9341], ["O", 0.3561, 0.1744, 0.9561], ["O", 0.3343, 0.1958, 0.6693], ["Lu", 0.5586, 0.6633, 0.7457], ["Lu", 0.3415, 0.3507, 0.9345], ["O", 0.8313, 0.6197, 0.9593], ["O", 0.2097, 0.4088, 0.9065], ["Lu", 0.219, 0.1129, 0.8087], ["Sn", 0.4958, 0.1287, 0.9364], ["O", 0.5017, 0.5139, 0.9619], ["O", 0.6181, 0.1998, 0.8417], ["O", 0.6172, 0.2576, 0.9035], ["O", 0.0535, 0.1076, 0.8423], ["Sn", 0.2338, 0.8782, 0.8704], ["O", 0.4435, 0.7174, 0.7181], ["O", 0.7511, 0.8875, 0.7341], ["O", 0.5131, 0.6841, 0.8426], ["O", 0.6613, 0.329, 0.666], ["Lu", 0.7268, 0.6202, 0.8724], ["Lu", 0.7621, 0.5004, 0.7449], ["O", 0.8596, 0.6843, 0.6652], ["O", 0.1199, 0.4371, 0.783], ["O", 0.0146, 0.8613, 0.7197], ["O", 0.1597, 0.3607, 0.6647], ["Sn", 0.6762, 0.1824, 0.6935], ["Lu", 0.5224, 0.3886, 0.6909], ["O", 0.0861, 0.7427, 0.8433], ["O", 0.5233, 0.0278, 0.6676], ["O", 0.1862, 0.8779, 0.6686]]}, "definitions": "The barrier for holes is the channel's valence edge less the insulator's, and that for electrons is the insulator's conduction edge less the channel's. By our own rule, the glass's valence edge passes over one filled level for every 20 anions, which in oxides usually puts it 0.2 to 0.7 eV under the highest, and with nitrogen can put it further. Its conduction edge passes over up to as many empty levels that are spread over fewer than ten atoms.", "run_times": ["r²SCAN and HSE06 on the channel's crystal (4 atoms): 11 s on 16 vCPUs (Intel Xeon).", "melt, quench and vibrations of the glass with PET-MAD, 6 runs (106 atoms): 995 to 1,423 s each on 4 vCPUs (Intel Xeon).", "r²SCAN relaxation of the glass in the DFT code, 6 runs (106 atoms): 436 to 1,672 s each on 16 vCPUs (AMD EPYC, Intel Xeon).", "levels of the glass in the DFT code, once with HSE06 and twice with dielectric-dependent PBE0, 6 runs (106 atoms): 531 to 968 s each on 16 vCPUs (AMD EPYC, Intel Xeon).", "melt and quench of the insulator on the channel with PET-MAD, 10 runs (283 atoms): 881 to 1,497 s each on 16 vCPUs (AMD EPYC).", "r²SCAN relaxation of the stack in the DFT code, 10 runs (373 atoms): 369 to 1,228 s each on 16 vCPUs (AMD EPYC, Intel Xeon)."]}